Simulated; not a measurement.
{"film": "amorphous Al₃O₃N", "guest": "Ti", "charge": "+3", "method": "Plane-wave PAW DFT in our DFT code, at Γ, in fixed periodic cells with one added atom of the guest. Many starts were proposed by a learned potential, and r²SCAN found every structure here, with a cutoff of 330 eV, coarse grids and a held total spin. Energies are single points at those structures, with a free spin and the program's search for lower electronic states, in r²SCAN, r²SCAN+rVV10 and PBEsol at 570 eV, and in HSE06 and DD-PBE0 at 510 eV. (The cutoffs are smooth, and the program's warnings quote their upper ends, 10% higher.) Another method may prefer another site, spin or path than r²SCAN's. DD-PBE0 is PBE0 with 1/ε∞ of exact exchange, here 0.31. A full shell with a wide gap was tested for a magnetic state only in r²SCAN. There is no spin–orbit coupling, and no thermal or zero-point term. A cell's highest filled and lowest empty Kohn–Sham levels are given where they lie at the guest, shifted for its images, which can put them outside the gap.", "cells": "The film is modelled by 6 periodic cells, with no surface, which were chosen from 12 for a low energy and a wide gap. First the learned potential PET-MAD-S 1.6 quenched them from the melt at a median rate of about 60 K/ps, with springs to keep hot anions from pairing. r²SCAN, in an earlier build of our DFT code, then aged each by keeping whichever of over 100 local disturbances lowered it, and r²SCAN+rVV10 relaxed it to zero stress. This record uses 2 of them.", "check_against_measurements": "This film and charge haven't been checked. In the method's main check, which it missed, singly charged ions' barriers in SiO₂ and As₂Se₃ were about a quarter too low. Six looser comparisons were from 56% too low to 31% too high, and four disputed or doubtful measurements were missed by factors of 2 to 9.", "known_errors": "Cells' barriers scatter by a median 21% of their mean. A missed chain leaves a barrier too high, and a missed site too low. Searched twice as hard from another seed, 11 barriers under 2.8 eV moved by a mean of 7% (37% at worst). Higher ones are usually too high: 11 moved by a mean of 12% (39% at worst), mostly downwards. The RPA, at r²SCAN's structures, differed from 113 full shells' barriers by a mean of 4%, and VASP's r²SCAN from 14 barriers by 1%. In cells four times as large, 9 barriers at charge +1 moved by a mean of 1.4%, and 3 other saddles weren't found again. Real films have rarer and deeper traps, and other defects, than a few small cells do.", "film_alone": {"atoms_in_a_cell": {"Al": 48, "N": 16, "O": 48}, "density_g_per_cm3": 3.19, "r²SCAN_permittivity_at_Γ_as_a_median_of_three_cells": {"static": 8.93, "optical": 3.19}, "gap_at_Γ_eV": {"r²SCAN": 3.8, "r²SCAN+rVV10": 3.74, "PBEsol": 3.14, "HSE06": 4.7, "DD-PBE0": 5.99}}, "definitions": "A cell's barrier is the highest top on the lowest chain of hops found that takes the guest from its lowest site to a site at least 10 Å away, and counts from the lowest site. The search, in r²SCAN, pulled the guest from the low sites in many directions, ran elastic bands between some of them, converged the saddles that mattered, and relaxed to both sides of each. The other methods were run only at the first site and r²SCAN's one or two highest tops, so they can miss their own highest. It's that atom's own barrier, with no field and no other defect. The charge is the whole cell's, and the barrier has no correction for its images. The film's strain energy is that of its atoms as they stand, with the guest taken away, over the untouched film. Its lasting change compares the last site with the first, each emptied and relaxed. Two of the film's atoms count as bonded up to 0.33 Å over their covalent radii's sum, unless both are Si, Ge, B or P and they share two or more N, O or C neighbours. A bond is listed as broken or made only if their distance also changes by over 0.5 Å, and a metal's contacts with metals, Si or Ge aren't listed.", "this_charge's_mean_energy_over_the_stablest_at_mid-gap_eV": {"r²SCAN": 0.0, "HSE06": 0.0}, "methods_spread_percent_of_r²SCAN's": 5, "methods_agree_on_the_cells'_order": true, "by_cell": {"cell 1": {"search": "5 paths that a learned potential proposed, 343 pulls and 17 bands met 177 sites and 42 converged saddles, in 14,579 force calls, of which the last 5,090 gained little or nothing.", "r²SCAN": {"lowest_site": {"film's_bonds_changed": {"broken": {"Al–O": 5, "Al–N": 3}, "made": {"Al–N": 1, "Al–O": 5}}, "neighbours_Å": "O 1.78, N 1.92, O 2.00, N 2.14, O 2.26", "guest's_Bader_charge_e": 1.84, "cell's_moment_μB": 1.0, "guest's_Hirshfeld_moment_μB": 0.64, "highest_filled_level": {"over_the_film's_valence_edge_eV": 0.63, "share_on_the_guest": 0.56}, "film's_strain_energy_eV": 7.08, "atoms_within_3.6_Å_of_the_guest_xyz": "O 0.10 -1.72 -0.43; N 1.90 0.18 0.25; O -0.46 1.73 -0.89; N -2.14 -0.05 -0.08; O -0.65 1.12 1.85; Al -1.76 1.74 0.41; Al 2.20 -1.31 -0.84; Al -0.67 -0.75 2.61; Al 2.12 -0.20 1.99; Al -2.36 -0.33 -1.91; O 1.63 -1.16 -2.52; Al 0.96 0.59 -3.04; Al -2.88 -1.45 0.73; N -0.89 -0.45 -3.19; O 2.21 1.48 -2.04; N 1.09 -1.31 2.98; Al 0.48 -3.39 -0.51; Al 3.38 1.02 -0.69"}, "highest_top": {"distance_from_the_lowest_site_Å": 4.6, "film's_bonds_changed_since_then": {"broken": {"Al–O": 6, "Al–N": 2}, "made": {"Al–O": 6, "Al–N": 1}}, "neighbours_Å": "O 1.98, N 2.08, O 2.14, N 2.41, N 2.45, O 2.47, Al 2.60, Al 2.66", "guest's_Bader_charge_e": 1.84, "cell's_moment_μB": 1.0, "guest's_Hirshfeld_moment_μB": 0.87, "highest_filled_level": {"over_the_film's_valence_edge_eV": 0.14, "share_on_the_guest": 0.74}, "lowest_empty_level": {"over_the_film's_valence_edge_eV": 1.34, "share_on_the_guest": 0.74}, "film's_strain_energy_eV": 7.17, "atoms_within_3.6_Å_of_the_guest_xyz": "O -0.16 -1.97 -0.21; N -1.66 0.38 -1.19; O -0.15 2.07 0.53; N 2.06 1.15 -0.49; N 1.55 0.17 1.89; O 0.41 0.67 -2.34; Al -0.55 2.08 -1.47; Al 2.62 -0.31 0.36; Al 1.57 1.91 1.05; O -1.12 -0.51 2.64; Al -1.30 -1.22 -2.36; Al 1.14 -2.46 -1.37; Al -2.80 1.35 -0.13; O 2.56 -1.75 -0.67; Al -1.66 -3.00 -0.16; O -2.55 1.67 1.59; N 0.34 -1.85 -2.92; Al 0.31 0.34 3.44; Al -1.15 2.75 1.90"}, "hops": [{"top_eV": 1.16, "neighbours_at_the_top_Å": "O 1.80, N 1.81, O 2.10, N 2.19, O 2.35, Al 2.54, Al 2.78", "next_site_eV": 0.78, "neighbours_there_Å": "O 1.77, N 1.84, N 2.10, O 2.15, O 2.34, Al 2.55, Al 2.76", "guest_moves_Å": 0.2, "film's_largest_move_Å": 1.5, "lesser_sites_passed": 1}, {"top_eV": 3.27, "neighbours_at_the_top_Å": "N 1.82, O 2.12, N 2.19, O 2.31, N 2.57, N 2.74, Al 2.77", "next_site_eV": 1.15, "neighbours_there_Å": "O 1.84, O 1.98, N 2.20, N 2.21, N 2.41, O 2.84", "guest_moves_Å": 2.5, "film's_largest_move_Å": 1.7, "lesser_sites_passed": 3}, {"top_eV": 2.02, "neighbours_at_the_top_Å": "O 1.95, N 2.01, N 2.15, O 2.19, N 2.55, N 2.58, Al 2.83", "next_site_eV": 1.67, "neighbours_there_Å": "O 1.88, N 2.00, N 2.15, N 2.26, N 2.57, O 2.60, Al 2.63", "guest_moves_Å": 0.7, "film's_largest_move_Å": 1.4}, {"top_eV": 3.38, "neighbours_at_the_top_Å": "O 1.98, N 2.08, O 2.14, N 2.41, N 2.45, O 2.47, Al 2.60, Al 2.66", "next_site_eV": 1.04, "neighbours_there_Å": "O 1.92, O 2.05, N 2.12, O 2.30, N 2.32", "guest_moves_Å": 3.4, "film's_largest_move_Å": 1.1, "lesser_sites_passed": 2}, {"top_eV": 2.55, "neighbours_at_the_top_Å": "O 1.90, O 1.98, N 1.98, O 2.36, O 2.82", "next_site_eV": 0.82, "neighbours_there_Å": "O 1.92, O 1.93, O 1.99, O 2.06, O 2.24", "guest_moves_Å": 4.3, "film's_largest_move_Å": 2.3, "lesser_sites_passed": 3}, {"top_eV": 2.82, "top_is": "the highest point of a pull or a band, as no saddle converged", "neighbours_at_the_top_Å": "O 1.97, O 1.99, O 2.04, O 2.25, O 2.35, O 2.63, N 2.64", "next_site_eV": 2.21, "neighbours_there_Å": "O 1.95, O 2.00, O 2.02, O 2.03, O 2.36, N 2.76", "guest_moves_Å": 1.4, "film's_largest_move_Å": 1.0}], "film's_bonds_changed_at_the_end": {"broken": {"Al–N": 1, "Al–O": 12}, "made": {"Al–O": 10, "Al–N": 4}}, "lasting_change_in_the_film_eV": 1.42}}, "cell 2": {"search": "7 paths that a learned potential proposed, 314 pulls and 17 bands met 149 sites and 39 converged saddles, in 12,509 force calls, of which the last 4,968 gained little or nothing.", "r²SCAN": {"lowest_site": {"film's_bonds_changed": {"broken": {"Al–O": 4}, "made": {"Al–O": 4}}, "neighbours_Å": "O 1.86, O 1.96, O 2.06, N 2.22, O 2.27", "guest's_Bader_charge_e": 1.95, "cell's_moment_μB": 1.0, "guest's_Hirshfeld_moment_μB": 0.86, "highest_filled_level": {"over_the_film's_valence_edge_eV": 0.71, "share_on_the_guest": 0.8}, "lowest_empty_level": {"over_the_film's_valence_edge_eV": 2.24, "share_on_the_guest": 0.77}, "film's_strain_energy_eV": 5.59, "atoms_within_3.6_Å_of_the_guest_xyz": "O -1.75 -0.15 0.61; O 1.31 -0.11 1.45; O 1.08 0.95 -1.46; N 0.13 -2.21 0.17; O -0.75 2.14 0.06; Al -0.14 2.19 -1.63; Al -1.60 -1.88 1.31; Al 1.11 -1.90 1.77; O -2.01 -0.94 -2.00; Al 1.19 1.32 2.48; Al 1.38 -2.40 -1.30; O -0.54 -1.41 2.70; O 2.74 -1.20 -1.17; Al -3.21 -0.54 -0.48; Al 2.67 0.34 -2.07; O 0.43 -2.07 -2.79; O -1.21 1.67 -2.86"}, "highest_top": {"distance_from_the_lowest_site_Å": 2.6, "film's_bonds_changed_since_then": {"broken": {"Al–O": 3}, "made": {"Al–O": 1}}, "neighbours_Å": "O 1.85, O 1.91, O 1.99, O 2.19, N 2.24, Al 2.51", "guest's_Bader_charge_e": 1.91, "cell's_moment_μB": 1.0, "guest's_Hirshfeld_moment_μB": 0.81, "highest_filled_level": {"over_the_film's_valence_edge_eV": 0.32, "share_on_the_guest": 0.72}, "lowest_empty_level": {"over_the_film's_valence_edge_eV": 1.53, "share_on_the_guest": 0.75}, "film's_strain_energy_eV": 5.83, "atoms_within_3.6_Å_of_the_guest_xyz": "O 1.47 1.11 -0.21; O -0.27 -1.50 -1.15; O -1.96 -0.04 0.35; O -0.91 1.86 -0.73; N 0.21 0.77 2.09; Al -1.07 1.93 1.20; Al -2.06 -1.36 -0.91; Al 1.95 1.26 1.48; Al 1.37 -2.03 -1.80; Al -0.11 -0.97 2.89; O 0.31 -2.33 1.97; Al 2.61 0.88 -1.56; Al 0.26 2.67 -1.87; O 1.40 1.53 -2.61; N 2.91 -0.96 -1.39"}, "hops": [{"top_eV": 2.3, "neighbours_at_the_top_Å": "O 1.84, O 2.02, O 2.08, O 2.10, O 2.15, O 2.73", "next_site_eV": 1.02, "neighbours_there_Å": "O 1.82, O 2.01, O 2.02, O 2.10, O 2.36", "guest_moves_Å": 1.5, "film's_largest_move_Å": 1.4, "lesser_sites_passed": 2}, {"top_eV": 2.85, "neighbours_at_the_top_Å": "O 1.81, O 1.99, O 2.11, N 2.17, O 2.73", "next_site_eV": 1.95, "neighbours_there_Å": "O 1.90, O 1.95, O 2.00, O 2.12, N 2.25", "guest_moves_Å": 2.1, "film's_largest_move_Å": 1.5}, {"top_eV": 3.28, "neighbours_at_the_top_Å": "O 1.85, O 1.91, O 1.99, O 2.19, N 2.24, Al 2.51", "next_site_eV": 2.14, "neighbours_there_Å": "O 1.86, O 1.92, O 1.98, O 1.98, N 2.21", "guest_moves_Å": 1.6, "film's_largest_move_Å": 1.2}, {"top_eV": 2.82, "neighbours_at_the_top_Å": "O 1.89, O 1.92, O 1.95, O 1.98, O 2.59, O 2.59", "next_site_eV": 0.44, "neighbours_there_Å": "N 1.86, O 2.06, O 2.10, O 2.16, O 2.20", "guest_moves_Å": 4.6, "film's_largest_move_Å": 2.6, "lesser_sites_passed": 5}, {"top_eV": 2.52, "neighbours_at_the_top_Å": "O 1.80, O 2.00, O 2.25, O 2.27, O 2.42, O 2.43, N 2.47", "next_site_eV": 1.61, "neighbours_there_Å": "O 1.88, O 1.93, O 2.06, O 2.16, O 2.17, O 2.39", "guest_moves_Å": 2.5, "film's_largest_move_Å": 1.1, "lesser_sites_passed": 6}, {"top_eV": 3.05, "neighbours_at_the_top_Å": "O 1.91, N 2.06, O 2.07, O 2.14, O 2.68, O 2.73", "next_site_eV": 2.16, "neighbours_there_Å": "O 1.97, O 2.00, O 2.01, O 2.06, O 2.25", "guest_moves_Å": 3.5, "film's_largest_move_Å": 1.5, "lesser_sites_passed": 7}], "film's_bonds_changed_at_the_end": {"broken": {"Al–O": 7}, "made": {"Al–O": 7}}, "lasting_change_in_the_film_eV": -0.06}}}, "doubts": ["Some of these results are doubtful; see the notes after them."], "notes_on_the_results": {"doubts": ["In cell 1 the guest leaves the film damaged, so a lower way probably exists, which may be a collective one."]}, "run_times": ["further relaxations at one charge, in r²SCAN at the searches' cutoff, in our DFT code, 2 runs (113 atoms): 103 to 128 s each on one H100.", "a stretch of the search for hops, in r²SCAN at the searches' cutoff, in our DFT code, 4 runs (113 atoms): 722 to 2,339 s each on one H100.", "searches for saddles and their ends with a learned potential, and not DFT, 4 runs (113 atoms): 574 to 652 s each on one shared H100.", "saddles from proposed paths, in r²SCAN at the searches' cutoff, in our DFT code, 2 runs (113 atoms): 183 to 204 s each on one H100.", "single points in r²SCAN, with the search for lower states, in our DFT code, 8 runs (112 to 113 atoms): 83 to 579 s each on 8 vCPUs (AMD EPYC 9755).", "single points in r²SCAN, then r²SCAN+rVV10, then PBEsol, with the search for lower states, in our DFT code, 5 runs (113 atoms): 130 to 270 s each on 8 vCPUs (AMD EPYC 9755).", "single points in HSE06, then DD-PBE0, with the search for lower states, in our DFT code, 5 runs (113 atoms): 22 to 31 s each on one H100.", "relaxations of the film with the guest taken out, in r²SCAN at the searches' cutoff, in our DFT code, 2 runs (112 atoms): 168 to 417 s each on 4 vCPUs (AMD EPYC 9755).", "bands that could complete a lower chain, in r²SCAN at the searches' cutoff, in our DFT code (113 atoms): 71 s on one H100."]}